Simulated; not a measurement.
{"formula": "GaP", "space_group": "P4_2/mnm", "property": "elastic stiffness", "method": {"name": "r²SCAN, from the stresses under strains of about 1% with the atoms relaxed, at 0 K", "program": "dft", "known_error": "In our tests of r²SCAN on semiconductors and insulators without moments, the bulk modulus was typically 6% from the measured one (167 crystals), and the shear modulus 4%, mostly too high (57)."}, "notes": ["The constants are the independent ones, in Voigt's notation, with x along a and y in the plane of a and b.", "The first three moduli are a polycrystal's, as Hill's means of Reuss's and Voigt's bounds, and they give the sound speeds and the Debye temperature. The hydrostatic bulk modulus is a single crystal's, in the limit of zero pressure. The minimum conductivity is Cahill's estimate of what vibrations alone would carry in the same solid fully disordered, at high temperature, and isn't the crystal's.", "An elastically stable crystal can still have unstable vibrations.", "The remaining notes are on the crystal's structure and ground state.", "The gap in r²SCAN is typically 20 to 30% too narrow, by our tests."], "structure": {"cell": {"a": 6.655, "c": 3.859}, "sites": [["Ga", "4f", 0.1758, 0.1758, 0], ["P", "4g", 0.1832, 0.8168, 0]], "relaxed_in": "r²SCAN", "starting_structure": "a calculated one from the Alexandria database"}, "values": {"bulk_modulus_GPa": 79.6, "shear_modulus_GPa": 40.5, "young_modulus_GPa": 104, "poisson_ratio": 0.28, "elastically_stable": true, "elastic_constants_GPa": {"C11": 117, "C12": 63.8, "C13": 46.3, "C33": 175, "C44": 44.7, "C66": 36.2}, "density_g_per_cm3": 3.91, "hydrostatic_bulk_modulus_GPa": 79.1, "bulk_modulus_bounds_GPa": [79.1, 80.2], "shear_modulus_bounds_GPa": [39.1, 41.9], "universal_anisotropy_index": 0.37, "bulk_over_shear_modulus": 1.96, "young_moduli_along_x_y_z_GPa": [79.1, 79.1, 151], "linear_compressibilities_along_x_y_z_per_TPa": [4.71, 4.71, 3.22], "longitudinal_sound_speed_km_per_s": 5.84, "transverse_sound_speed_km_per_s": 3.22, "mean_sound_speed_km_per_s": 3.59, "debye_temperature_K": 385, "minimum_lattice_thermal_conductivity_W_per_m_K": 0.89}, "measured": ["Measured on GaP (zincblende, F-43m): Debye temperature 456 K.", "Measured on GaP (F-43m): Debye temperature 435 K.", "Measured on GaP (F-43m): Debye temperature 446 K (300 K).", "Measured on GaP (F-43m): Poisson's ratio 0.31 (single crystal).", "Measured on GaP (F-43m): Poisson's ratio 0.244 (isotropic average of measured elastic constants).", "Measured on GaP (F-43m): Young's modulus 140 GPa.", "Measured on GaP (zincblende, F-43m): Young's modulus 142.9 GPa (isotropic polycrystal average).", "Measured on GaP (F-43m): bulk modulus 88 GPa (293 K).", "Measured on GaP (zincblende, F-43m): bulk modulus 87.4 GPa (EXAFS).", "Measured on GaP (zincblende, F-43m): bulk modulus 88.7 GPa.", "Measured on GaP (zincblende, F-43m): density 4.13 g/cm³ (300 K).", "Measured on GaP (F-43m): density 4.1297 g/cm³ (single crystal, 300 K).", "Measured on GaP (cubic, F-43m): density 4.138 g/cm³ (300 K).", "Measured on GaP (F-43m): longitudinal speed of sound 6.32 km/s (298 K).", "Measured on GaP (F-43m): longitudinal speed of sound 6.3 km/s.", "Measured on GaP (F-43m): longitudinal speed of sound 6.33 km/s.", "Measured on GaP (F-43m): shear modulus 55.3 GPa (isotropic average of measured elastic constants).", "Measured on GaP (F-43m): shear modulus 56.5 GPa.", "Measured on GaP (F-43m): transverse speed of sound 3.75 km/s."], "ground_state": {"method": "r²SCAN", "program": "dft", "energy_above_hull_meV_per_atom": 91, "magnetic_order": "none"}, "notes_on_the_results": {"notes": ["The remaining notes are on the crystal's structure and ground state.", "The crystal lies 91 meV per atom above another structure of this formula, a measured one (COD 9008846) in space group F-43m."]}, "run_times": {"this_property": ["r²SCAN relaxation in a fixed cell for the elastic constants, 2 runs (8 atoms, 108 k-points): 7 s (4 steps) and 7 s (5 steps) on 16 vCPUs.", "r²SCAN relaxation in a fixed cell for the elastic constants, 3 runs (8 atoms, 108 k-points): from 8 s (1 step) to 15 s (3 steps) on 4 vCPUs (AMD EPYC), summing to 36 s.", "Together these used 6.1 vCPU-minutes."]}}